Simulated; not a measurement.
{"formula": "La6ZnIn5", "space_group": "Cmmm", "property": "optical response and colour of a metal", "method": {"name": "r²SCAN", "program": "dft", "known_error": "In our tests on 21 metals, its reflectance near 633 nm missed the measured one by 4 percentage points in the median, but by 19 to 28 in copper, TiN and AuAl₂, and in an earlier test by 38 in VN."}, "notes": ["The spectrum is that of independent particles, without local fields or spin–orbit coupling. The free electrons' damping isn't calculated, but taken as 0.1 eV. The transitions between bands are smeared by 0.1 eV, and their lifetimes, which would smooth peaks and dips, are left out.", "A reflectance is a flat surface's at normal incidence, and the colour is that of its mirror reflection in daylight. They and ε are means over polarisations. The film is free-standing and has that mean ε, and the sunlight is AM1.5G. The sphere is far smaller than the wavelength, and a value for a range is a mean over photon energy. The dip is the lowest clear local minimum from 390 to 750 nm, and its place is only rough.", "r²SCAN misplaces the f levels of La, so the transitions from or to them are unreliable.", "The lowest plasmon is taken as the first energy at which ε₁ rises through zero with an ε₂ under 2, or under 5 if that zero is sharp. The strongest peak of energy loss can lie far higher. Over 8 eV ε₁ often grazes zero, so the plasmon can be many eV wide, and another zero could have counted. Its energy hasn't been tested against measurement."], "values": {"unscreened_plasma_energy_of_free_electrons_eV": 2.81, "least_unscreened_plasma_energy_over_polarisations_eV": 2.69, "polarisation_of_plasmon_and_onset": "none, as they are those of the mean ε", "lowest_plasmon_eV": 11.49, "interband_onset_eV": null, "reflectance_percent": {"450 nm": 57, "550 nm": 61, "633 nm": 56, "650 nm": 56}, "permittivity_at_633_nm": {"ε1": -1.6, "ε2": 22}, "dip_in_reflectance": {"wavelength_nm": 650, "reflectance_percent": 56}, "interband_ε2": {"0.5 eV": 15, "0.75 eV": 28, "1 eV": 46, "1.25 eV": 42, "1.5 eV": 33, "2 eV": 22, "3 eV": 9.6, "5 eV": 5.3}, "plasmonic_quality_−ε1/ε2_at_633_nm": 0.07, "colour_CIELAB": {"L*": 82, "a*": -5, "b*": 2, "C*": 5}, "sunlight_absorbed_by_an_opaque_piece_percent": 40, "daylight_through_a_10_nm_film_percent": 20, "width_of_hyperbolic_range_eV": 0.0, "absorption_of_a_small_sphere_in_water_um2_per_um3": {"400 to 700 nm": 18, "700 to 1350 nm": 4.2}, "mean_interband_ε2_from_800_to_2500_nm": 35}, "structure": {"cell": {"a": 5.564, "b": 16.715, "c": 7.849}, "sites": [["La", "4k", 0, 0, 0.243], ["La", "8n", 0, 0.3367, 0.2451], ["Zn", "2b", 0.5, 0, 0], ["In", "2c", 0.5, 0, 0.5], ["In", "4i", 0, 0.1662, 0], ["In", "4j", 0, 0.1684, 0.5]], "relaxed_in": "r²SCAN", "starting_structure": "a calculated one from the Alexandria database"}, "ground_state": {"method": "r²SCAN", "program": "dft", "energy_above_hull_meV_per_atom": 23, "magnetic_order": "none"}, "notes_on_the_results": {"notes": ["The free electrons' plasma energy is 2.81 eV (2.7 along a, 3.0 along b and 2.8 along c). The mean ε₁ first rises through zero at 0.51 eV, but with an ε₂ of 21 that is too damped to count as a plasmon. The lowest zero that is sharp, or has little loss, is the plasmon at 11.49 eV.", "Up to 8 eV, the mean ε₂ of the transitions between bands has local peaks of 46 at 1.1 eV, 6.9 at 4.6 eV and 8.0 at 5.7 eV. It is already over 1 at 0.3 eV, the lowest energy that is looked at, so no onset is given. A clear window, in which it stays under 1 just above the plasmon, is looked for only where the plasmon lies under 5 eV.", "Between 0.5 and 5 eV, a small sphere of it in water absorbs with its most prominent peak at 4.02 eV, where its cross-section for each volume is 87 μm² per μm³ and ε is −2.6 + 4.7i for the polarisation that absorbs most. The sphere's plasmon needs ε₁ near −3.5 and a small ε₂.", "From 4.38 eV to 4.54 eV, ε₁ is negative for one polarisation and positive for another, and that is the widest of several such stretches. But to count as hyperbolic it has to be larger in size than ε₂ in both, and no such range is 0.05 eV wide. Within that stretch it comes nearest at 4.48 eV, where ε is 0.29 + 6.2i along a, −0.08 + 6.3i along b and −0.27 + 6.2i along c."]}, "run_times": {"this_property": ["r²SCAN single point with independent-particle optics (12 atoms, 162 k-points, 244 bands, k·p interpolation between the k-points): 5.2 min on 4 vCPUs (AMD EPYC)."]}}